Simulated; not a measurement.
{"formula": "NbMoN", "space_group": "P4/nmm", "property": "relaxed structure and formation energy", "method": {"name": "r²SCAN", "program": "dft", "known_error": "On compounds other than oxides and halides in our tests, it missed measured formation enthalpies by 0.06 eV per atom and volumes by 1.6% on average. Its competing phases and elements may have used any of our builds. Put on one zero, their energies agreed within 0.13 meV per atom in nine of ten, but about one magnetic run in fifty ended in another state."}, "notes": ["A learned potential took the relaxation's first steps, and DFT finished it. No distortion of lower symmetry was looked for, except any that an order of spins or orbitals brings, so the crystal may be unstable against one.", "The hull is built from a list of measured and predicted phases of these elements, in the same method. Most of those were relaxed by a learned potential and then loosely by DFT, which in a few left the potential's cell as it was.", "In our tests the cohesive energies of 22 transition metals missed by 0.4 eV per atom on average, and a compound carries its elements' errors in proportion.", "The states at the Fermi level are averaged over about 0.1 eV.", "The formation energy is relative to bcc Nb, bcc Mo and N₂ molecules.", "Our list of phases has no other structure of this formula, so none was compared."], "structure": {"origin_choice": 2, "cell": {"a": 3.091, "c": 7.795}, "sites": [["Nb", "2c", 0.25, 0.25, 0.1643], ["Mo", "2c", 0.25, 0.25, 0.5962], ["N", "2c", 0.25, 0.25, 0.8722]], "relaxed_in": "r²SCAN", "before_relaxation": {"source": "a calculated one from the Alexandria database", "space_group": "P4/nmm", "origin_choice": 2, "cell": {"a": 3.114, "c": 7.863}, "sites": [["Nb", "2c", 0.25, 0.25, 0.164], ["Mo", "2c", 0.25, 0.25, 0.5968], ["N", "2c", 0.25, 0.25, 0.8712]]}}, "values": {"formation_energy_eV_per_atom": -0.898, "energy_above_hull_meV_per_atom": 0, "cohesive_energy_eV_per_atom": 6.51, "band_gap_eV": 0.0, "states_at_fermi_level_per_eV_per_atom": 0.27, "unenhanced_sommerfeld_coefficient_mJ_per_K2_per_mol_of_atoms": 0.64, "density_g_per_cm3": 9.05, "volume_Å3_per_atom": 12.41, "magnetic_order": "none", "dimensions_of_bonding": 3, "is_polar": false, "nearest_neighbours_Å": {"Mo–N": 2.15, "Nb–N": 2.2}, "neighbours": {"Nb": "5 N (4 at 2.20 and 1 at 2.28 Å), 5 Mo (4 at 2.87 and 1 at 3.37 Å) and 8 Nb (4 at 3.09 and 4 at 3.37 Å)", "Mo": "1 N at 2.15 Å, 8 Mo (4 at 2.65 and 4 at 3.09 Å) and 5 Nb (4 at 2.87 and 1 at 3.37 Å)", "N": "1 Mo at 2.15 Å and 5 Nb (4 at 2.20 and 1 at 2.28 Å) [NMoNb₅ octahedron, angles 83 to 97°]"}, "lowest_mixture_of_other_formulas": [{"formula": "NbN", "space_group": "P-62m", "share_of_atoms": 0.667, "formation_energy_eV_per_atom": -1.338, "structure_is_by_analogy": true}, {"formula": "Mo", "share_of_atoms": 0.333}], "energy_above_that_mixture_meV_per_atom": -6}, "notes_on_the_results": {"notes": ["Through its 5 N, Nb shares edges with 8 Nb, and corners with 4 Nb (Nb–N–Nb 165°). That count leaves out Mo.", "The relaxed crystal is itself among the listed phases, one built by analogy.", "No lower state came from starting with parallel spins.", "Its electrons could fill whole bands, but these overlap the next by at least 1.44 eV."]}, "run_times": {"relaxation_and_ground_state": ["The learned potential PET-MAD, first guess at the structure, which DFT may not use (6 atoms): 15 s on 4 vCPUs (AMD EPYC).", "r²SCAN single point, 5 runs (6 atoms): from 6 s (128 k-points, spin-polarised) to 9 s (1,152 k-points) on 4 vCPUs (AMD EPYC), summing to 37 s.", "r²SCAN relaxation (6 atoms, 486 k-points, 6 steps): 13 s on 4 vCPUs (AMD EPYC).", "r²SCAN relaxation (6 atoms, 1,152 k-points, 5 steps): 7 s on 16 vCPUs (AMD EPYC).", "r²SCAN single point with band energies (6 atoms, 588 k-points, bands at 270 k-points): 12 s on 4 vCPUs (AMD EPYC).", "Together these used 7.0 vCPU-minutes."]}}